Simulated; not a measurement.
{"guest": "Cl", "face": "NbSi₂(10-12)", "about": "Cl in place of Si, from the face inwards. That bears on whether it gathers at the face of a growing film of NbSi2, or is buried in it. The face was cut from the crystal with a = 4.81, c = 6.61 Å, with Si outermost.", "method": "Plane-wave PAW DFT in VASP 6.6.1, with its usual datasets at 450 eV. rev-vdW-DF2 made the structures, from the proposals of the learned potential PET-MAD. RPBE, BEEF-vdW and r²SCAN+rVV10 are single points on those, with all lengths scaled to each one's own lattice. The face is an ideal one, in a small cell with no other defect, and energies are electronic unless they say otherwise. The slab is Nb24Si52, 10.2 Å thick with its lowest 24 atoms held, in a cell of 1.02 nm² by 23.9 Å. Its k-mesh is 2×2 shifted for structures and 4×3 shifted for energies, which are extrapolated from a Gaussian smearing of 0.2 eV, and have a dipole correction. The slab's runs have no spin, and each state was tested for a magnet from one start in rev-vdW-DF2. As the clean slab relaxed, an atom moved by 0.39 Å from the ideal cut. Against rev-vdW-DF2's, lengths are +0.5% in RPBE, +0.0% in BEEF-vdW, -0.4% in r²SCAN+rVV10. The guest is counted from HCl less ½ H2, in the gas, and the atom that it replaces from solid Si, which needn't be in equilibrium with this compound.", "search": "One Si atom was replaced in each of 4 of its planes. At each site, PET-MAD relaxed 32 starts up to 1.5 Å off the site, and DFT the lowest one or two that stayed within 2.4 Å of it and left the other atoms on theirs. Any structure in which whole planes of the film had slid was set aside, even if lower, since these values are for the unfaulted film. The guest may be lower between the atoms, on top of the face, or where a neighbour has filled the site, none of which is sought here, and nor is any barrier.", "known_errors": ["Our check against measurements, mostly quoted ones, had only lone atoms in pure metals, with no halogen and only two on a lattice site. It added the interstitials' zero-point energies. For the deepest H's energy against the enthalpy of solution in the bulk, in 14 cases (H), rev-vdW-DF2 was off by a mean 0.11 eV (24% of their mean size), and by 21% in the changes between them, which met our mark. The first figure is 42% in RPBE, 52% in BEEF-vdW and 23% in r²SCAN+rVV10. For the face's state against the deepest, beside the enthalpy of segregation, in 15 cases (C, S, Si and H), rev-vdW-DF2 was off by a mean 0.29 eV (23% of their mean size), and by 56% in the changes between them, which missed our mark. The first figure is 25% in RPBE, 25% in BEEF-vdW and 30% in r²SCAN+rVV10. Those on a lattice site were off by 0.70 eV (50%) and 0.75 eV (79%), against measurements that we had marked beforehand as weak.", "In random samples, the differences between a case's states and tops moved by a mean 0.01 eV (1% of their mean size) and at most 0.10 eV, in 174 cases, with two more k-points each way in rev-vdW-DF2. Lone atoms' formation energies then moved by a mean 0.01 eV (1% of their mean size) and at most 0.14 eV, in 171 cases. The Bader charges' grid wasn't tested.", "Our DFT code, a second code with its own datasets, differed on the energies between states and tops by a mean 0.02 eV (1% of their mean size) and at most 0.14 eV, in 122 cases, and in r²SCAN+rVV10 by a mean 0.02 eV (1% of their mean size) and at most 0.15 eV, in 122 cases. It didn't repeat the formation energies.", "On lattice sites, a larger slab moved those differences in rev-vdW-DF2 by a mean 0.11 eV (13% of their mean size) and at most 0.53 eV, in 18 cases, and the formation energies by a mean 0.09 eV (5% of their mean size) and at most 0.59 eV, in 20 cases.", "Between the atoms, a larger slab moved those differences in rev-vdW-DF2 by a mean 0.08 eV (4% of their mean size) and at most 0.37 eV, in 9 cases, and the formation energies by a mean 0.05 eV (4% of their mean size) and at most 0.20 eV, in 9 cases.", "With three times the starts, on the same potential, 1 of 119 states and 1 of 15 tops were new or over 0.05 eV lower."], "sites": [{"site_under_the_outermost_atoms_Å": 0.0, "the_guest_lies": "beside or over the vacancy, rather than in it", "formation_energy_eV": {"rev-vdW-DF2": -1.0, "RPBE": -0.58, "BEEF-vdW": -0.91, "r²SCAN+rVV10": -1.07, "range": "0.49 eV, 55% of their mean size", "signs": "agree"}, "energy_over_that_at_4.1_Å_eV": {"rev-vdW-DF2": -3.63, "RPBE": -4.02, "BEEF-vdW": -4.01, "r²SCAN+rVV10": -3.96, "range": "0.39 eV, 10% of their mean size", "signs": "agree"}, "in_rev-vdW-DF2": {"move_off_the_site_Å": 1.72, "height_over_the_clean_face's_outermost_atoms_Å": 0.92, "nearest_neighbours_Å": {"Nb": [2.51, 2.51]}, "bader_charge_e": -0.63, "largest_move_of_a_film_atom_Å": 0.3, "it_and_its_neighbours_Å": "Cl 0.00 0.00 0.92; Nb 1.16 1.49 -0.72; Nb -0.12 -1.46 -1.11"}}, {"site_under_the_outermost_atoms_Å": 0.4, "the_guest_lies": "beside or over the vacancy, rather than in it", "formation_energy_eV": {"rev-vdW-DF2": -1.12, "RPBE": -0.65, "BEEF-vdW": -0.98, "r²SCAN+rVV10": -1.2, "range": "0.55 eV, 56% of their mean size", "signs": "agree"}, "energy_over_that_at_4.1_Å_eV": {"rev-vdW-DF2": -3.75, "RPBE": -4.09, "BEEF-vdW": -4.09, "r²SCAN+rVV10": -4.08, "range": "0.34 eV, 8% of their mean size", "signs": "agree"}, "in_rev-vdW-DF2": {"move_off_the_site_Å": 1.58, "height_over_the_clean_face's_outermost_atoms_Å": 0.45, "nearest_neighbours_Å": {"Nb": [2.48, 2.56]}, "bader_charge_e": -0.63, "largest_move_of_a_film_atom_Å": 0.11, "it_and_its_neighbours_Å": "Cl 0.00 0.00 0.45; Nb -1.23 1.43 -1.17; Nb -0.02 -1.63 -1.52"}}, {"site_under_the_outermost_atoms_Å": 1.9, "outcome": "No minimum was found with the guest on that site. DFT's starts ended 2 with one of the film's atoms moved by over 1.5 Å."}, {"site_under_the_outermost_atoms_Å": 4.1, "the_guest_lies": "in the site", "formation_energy_eV": {"rev-vdW-DF2": 2.63, "RPBE": 3.44, "BEEF-vdW": 3.1, "r²SCAN+rVV10": 2.89, "range": "0.81 eV, 27% of their mean size", "signs": "agree"}, "in_rev-vdW-DF2": {"move_off_the_site_Å": 0.06, "height_over_the_clean_face's_outermost_atoms_Å": -4.16, "nearest_neighbours_Å": {"Nb": [2.49, 2.61, 2.63, 2.69, 2.96], "Si": [2.75, 2.77, 2.81, 2.94, 2.94]}, "bader_charge_e": -0.75, "largest_move_of_a_film_atom_Å": 0.25, "it_and_its_neighbours_Å": "Cl 0.00 0.00 -4.16; Nb -0.13 0.22 -1.67; Nb -1.30 -0.89 -6.24; Nb 2.23 -1.11 -3.30; Nb -0.11 2.10 -5.83; Si 1.19 -2.05 -5.56; Si 2.39 1.10 -5.03; Si -0.05 2.64 -3.19; Si -0.23 -2.31 -2.36; Si -2.63 1.03 -4.98; Nb -2.58 -1.15 -3.27"}}], "run_times": ["rev-vdW-DF2 single points on a crystal at several volumes in VASP, 2 runs (2 to 9 atoms): 395 to 774 s each on 16 vCPUs (AMD EPYC).", "RPBE single points on a crystal at several volumes in VASP, 2 runs (2 to 9 atoms): 23 to 153 s each on 16 vCPUs (AMD EPYC).", "BEEF-vdW single points on a crystal at several volumes in VASP, 2 runs (2 to 9 atoms): 395 to 795 s each on 16 vCPUs (AMD EPYC).", "r²SCAN+rVV10 single points on a crystal at several volumes in VASP, 2 runs (2 to 9 atoms): 367 to 637 s each on 16 vCPUs (AMD EPYC).", "a search with the learned potential PET-MAD, 5 runs (76 atoms): 49 to 97 s each on 16 vCPUs (AMD EPYC, Intel Xeon).", "rev-vdW-DF2 relaxation of a slab in VASP, with the learned potential PET-MAD choosing the steps, 8 runs (76 atoms): 681 to 1,981 s each on 16 vCPUs (AMD EPYC).", "rev-vdW-DF2 single point on a slab in VASP, with Bader's charges by critic2, 4 runs (76 atoms): 550 to 1,028 s each on 16 vCPUs (AMD EPYC).", "RPBE, BEEF-vdW and r²SCAN+rVV10 single points on a slab in VASP, 4 runs (76 atoms): 3,615 to 5,394 s each on 16 vCPUs (AMD EPYC, Intel Xeon).", "rev-vdW-DF2 test for spin in VASP, 4 runs (76 atoms): 903 to 5,283 s each on 16 vCPUs (AMD EPYC, Intel Xeon).", "rev-vdW-DF2 relaxation of a molecule, and its single points in four functionals, in VASP, 2 runs (2 atoms): 132 to 182 s each on 16 vCPUs (AMD EPYC)."]}